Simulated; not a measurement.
{"formula": "K2Na4Be2O5", "space_group": "P4_2/mnm", "property": "point defect", "of": {"defect": "Li on Be's site"}, "method": {"name": "HSE06 supercell at one k-point, with the atoms held where r²SCAN left them after a search in PBEsol, and corrected for its size", "program": "VASP 6.6.1, with our DFT code for the band gap and the permittivities, and pydefect 0.10.1 for the correction", "known_error": "Only two deep acceptors' levels were checked, which were 0.06 and 0.13 eV deeper than measured; it binds localised holes less deeply than our study in r²SCAN, by up to 2 eV in the widest gaps."}, "notes": ["Charges from +1 to −1 were calculated, in a supercell of 104 atoms whose images lie 11.8 Å apart. There, at one mean-value k-point, away from Γ, VASP relaxed eight defect structures with PBEsol, and then, with r²SCAN, the best at each charge that the defect held. A relaxation stops, often at its first step in the second functional, once it is predicted to gain under 4 meV more in the first or 8 meV in the second, and that gain is counted. One that runs out of steps may have up to 50 meV left. The size correction (after Kumagai and Oba) uses a static permittivity of 6.4 to 7.3 by axis.", "Only the nearest neighbours are listed, so longer bonds may be left out.", "The remaining notes are on the crystal's structure and ground state.", "The gap in r²SCAN is typically 20 to 30% too narrow, by our tests."], "caution": "Some of these results are doubtful; see the notes after them.", "values": {"host_band_gap_eV": 4.14, "stable_charges": [0, -1], "further_charges_may_be_stable": true, "transition_levels": [{"charges": "0/-1", "above_valence_band_eV": 1.12, "below_conduction_band_eV": 3.02}]}, "structure": {"cell": {"a": 5.923, "c": 9.948}, "sites": [["K", "4f", 0.32, 0.32, 0], ["Na", "4d", 0, 0.5, 0.25], ["Na", "4e", 0, 0, 0.2256], ["Be", "4g", 0.1873, 0.8127, 0], ["O", "2a", 0, 0, 0], ["O", "8j", 0.2257, 0.2257, 0.3619]], "relaxed_in": "r²SCAN", "starting_structure": "a calculated one from the Materials Project"}, "ground_state": {"method": "r²SCAN", "program": "our DFT code", "energy_above_hull_meV_per_atom": 0, "magnetic_order": "none"}, "notes_on_the_results": {"notes": ["VASP then ran HSE06 on three of the defect's structures and on the perfect cell, with the atoms held. Those are the states that were stable in r²SCAN or might become so, and the hybrid hasn't tested any other charge. The valence-band top is the perfect cell's highest level, moved by r²SCAN's step from its k-point to the true top, and the gap of 4.1 eV is HSE06's by our DFT code.", "As the Fermi level rises through the gap, the defect's charge goes from 0 to −1. (0/−1) lies 1.12 eV above the valence-band top and 3.02 eV below the conduction-band bottom. No positive state was found to be stable in the gap (but no starting structure put a second hole into the first one's distortion).", "Counting from the valence-band top, the study from r²SCAN's energies, in the same gap, has (0/−1) at 1.83 eV. That study's energy at a charge of 0 isn't plain r²SCAN's, whose self-interaction tends to spread a carrier. The trapped hole's energy is taken from its orbital, as calculated in the same structure without that carrier.", "At a charge of −1, it has 3 O at 1.80 to 1.84 Å, where Be had 3 O at 1.56 Å. At a charge of 0, with one unpaired electron and 84% of the atoms' spin on two O, it has 3 O at 1.76 to 1.84 Å, where Be had 3 O at 1.56 Å.", "With self-interaction taken out, the study in r²SCAN traps a hole 1.83 eV from the valence-band top, at a charge of 0. Methods can differ by half an eV or more on such a carrier, even on one structure.", "HSE06 often makes so wide a gap too narrow, by a few tenths of an eV or, in the widest, by over 2 eV, so levels may lie further from one edge or both than is given, and one just inside the true gap may be missed."]}, "run_times": {"this_property": ["Our DFT code, r²SCAN single point (26 atoms, 36 k-points): 16 s on 4 vCPUs (Intel Xeon).", "Our DFT code, HSE06 single point with band energies (26 atoms, 18 k-points, bands at 1 k-point): 33 s on 16 vCPUs (AMD EPYC).", "Our DFT code, r²SCAN single point with band energies (26 atoms, 75 k-points, bands at 4 k-points): 12 s on 4 vCPUs (Intel Xeon).", "Our DFT code, r²SCAN DFPT Γ-point phonons, permittivity and Born charges with their ground state (26 atoms, 36 k-points, further k-points of its own for the field's response): 37 s on 16 vCPUs (AMD EPYC).", "pydefect, finite-size charge corrections, 16 runs: 2 to 3 s each on 4 vCPUs, summing to 40 s.", "Its runs, timed or not, include those on the perfect crystal, and the semilocal search for the defect's structures."]}}